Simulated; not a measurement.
{"material": "amorphous SiO₂/largely crystalline HfO₂ with an oxide layer of 75% Nb and 25% B", "family": "dipole layers between amorphous silica and largely crystalline hafnia", "design": {"dopant": "Nb", "codopant": "B", "share": 25}, "added_cations_1e14_per_cm2": {"B": 1.81, "Nb": 5.44}, "method": "Learned potentials made this structure. NEP89 quenched the two films, and PET-MAD relaxed them, and then, with every mass set to 25 u, melted the middle of the stack at 5000 K, held it at 3200 K for 4.5 ps, cooled it to 1400 K in 9 ps and then to 100 K, and relaxed it. r²SCAN at 500 eV (PAW, Γ point, dipole correction) then relaxed it for up to 12 steps, towards 0.12 eV/Å. Atoms tagged 0 stayed where the potentials put them, and those tagged 2 moved as one body. The undoped stacks' and crystalline oxides' values were calculated beforehand in the DFT code, with the same PAW files. A threshold shift is the vacuum step of a blank, which is the same stack with a layer of HfO₂, less this stack's.", "check_against_measurements": "This method missed its check: for six elements, differences between mean shifts were 0.32 V off, where 0.25 was allowed and predicting no change gives 0.44. That supports a large change's direction, and not its size. The other quantities are unchecked. No measured shift was compared for B. No measured shift was compared for Nb.", "limits": "There is no silicon channel, gate metal or fixed charge, and the layer was put at the interface by hand. The potentials have no explicit long-range electrostatics. PET-MAD's energies favour large dipoles more than r²SCAN's do, so it probably exaggerates differences between layers. The slab's free faces can set its gap. The melt's height is fixed by an assumed volume for each oxide, which the added thickness mostly repeats.", "note": "This is one small glass. Its step scatters from glass to glass by 0.6 to 1.2 V, depending on the layer, so only the mean of many is a prediction. A state's shares are as the DFT code divides it among the atoms, and another division would give other shares.", "zero_of_the_shifts": "The blank only adds HfO₂ to HfO₂, which should shift nothing, yet its vacuum step lies 0.26 ± 0.05 V from that of the stack with no layer, for an unknown cause. So the zero of these shifts is unsure by about that much, and those from the blank were mostly more negative than the measured ones. This layer's mean shift is negative from the blank and positive from the stack with no layer, so the calculation doesn't show which way it moves a threshold.", "threshold_shift_of_all_cells_V": {"mean": -0.247, "standard_error": 0.063, "cells": 122, "mean_from_the_stack_with_no_layer": 0.011}, "r2SCAN": {"vacuum_step_hafnia_less_silica_eV": -1.147, "slab_gap_eV": 3.192, "highest_filled_state_shares": {"O": 0.95, "Si": 0.0, "Hf": 0.04, "Nb": 0.0, "B": 0.0}, "lowest_empty_state_shares": {"O": 0.32, "Si": 0.0, "Hf": 0.04, "Nb": 0.64, "B": 0.01}, "threshold_shift_V": -0.397, "largest_force_left_eV_per_angstrom": 0.073, "dopants": {"B": {"effective_coordination_number": 3.47, "oxygen_bond_angstrom": 1.422, "share_of_its_oxygens_on_Si": 0.14, "share_of_its_oxygens_on_Hf": 0.29}, "Nb": {"effective_coordination_number": 4.75, "oxygen_bond_angstrom": 1.92, "share_of_its_oxygens_on_Si": 0.31, "share_of_its_oxygens_on_Hf": 0.42}}, "Si_O_Si_bridges": 42, "oxygens_on_one_Si": 12, "O_O_bonds": 0}, "structure_from_the_learned_potentials": {"cell_angstrom": [10.5, 10.5, 30.0], "elements": "O Si Si Si O O O Si O O O O O O O Si O O Si Si O O Si O O Si O O Si O Si O Si O Si O O O Si O O O O O Si Si O O O Si O O O O Si O O Si O O O O O Si O Si O Si Si Si O O O O O Hf O Hf O O Hf Hf Hf Hf Hf O O O Hf O O O O Hf O Hf O O O O O O O O O O O O O Hf O Hf Hf O Hf Hf O O O O Hf Hf O O O Hf O O Hf O Hf Hf Hf O O O Hf O O O O Hf O O Nb O Nb O O Nb O O O O Nb O O O O Nb O O B Nb O O B O O O", "tags": "11101010011010101100010010001110100001111110111101101010100001010011101011112111111121212122222122121222122212212221111121112221112222112212212111111111111111111111111111", "positions_angstrom": [[1.411, 7.842, 14.114], [9.35, 9.228, 11.576], [2.693, 6.959, 13.568], [6.634, 8.382, 7.701], [3.546, 2.186, 14.267], [3.826, 2.789, 9.016], [9.457, 1.13, 14.922], [9.465, 2.589, 8.469], [0.504, 2.255, 8.005], [8.276, 8.66, 17.818], [1.954, 6.717, 9.977], [0.215, 10.23, 7.963], [7.988, 8.398, 11.454], [9.564, 5.928, 6.282], [9.177, 0.104, 10.754], [0.152, 10.073, 6.327], [9.718, 9.699, 13.091], [6.992, 4.532, 11.8], [8.408, 1.641, 6.032], [4.251, 2.934, 7.476], [5.741, 6.997, 7.703], [5.927, 2.517, 13.146], [5.97, 5.375, 7.624], [7.142, 5.053, 6.56], [6.176, 6.792, 10.607], [5.689, 0.572, 6.294], [8.088, 7.968, 7.158], [10.138, 7.206, 8.592], [10.181, 1.36, 10.907], [2.245, 5.856, 12.498], [6.097, 5.182, 10.608], [8.391, 1.663, 7.667], [3.616, 3.38, 10.506], [6.766, 9.087, 9.143], [2.854, 0.858, 6.34], [1.548, 0.157, 5.668], [4.211, 0.313, 5.624], [1.107, 0.957, 10.194], [0.339, 7.085, 10.015], [6.182, 4.922, 14.366], [4.579, 4.646, 10.841], [6.991, 7.328, 15.628], [2.112, 3.994, 10.634], [4.683, 4.481, 7.177], [10.325, 0.605, 13.68], [4.919, 9.142, 12.88], [5.444, 9.152, 11.359], [9.433, 2.52, 10.083], [3.076, 2.492, 6.415], [6.817, 3.886, 13.309], [0.023, 5.716, 10.907], [6.43, 4.784, 9.06], [0.062, 8.386, 10.928], [9.149, 4.119, 8.072], [6.605, 8.348, 10.608], [2.651, 0.53, 7.95], [3.667, 8.112, 13.007], [9.586, 7.378, 7.059], [9.504, 0.503, 5.634], [8.792, 3.213, 5.633], [6.974, 1.133, 5.444], [10.441, 1.681, 12.466], [6.045, 9.573, 6.788], [4.489, 1.786, 13.013], [5.433, 1.809, 7.331], [8.686, 4.574, 6.579], [4.648, 1.744, 17.043], [3.599, 9.211, 17.266], [1.654, 5.477, 11.046], [1.196, 0.878, 8.584], [8.265, 3.422, 13.954], [10.424, 8.464, 6.161], [8.363, 2.818, 20.892], [4.822, 5.226, 20.342], [1.322, 2.697, 20.856], [6.593, 5.519, 16.252], [10.118, 1.346, 22.741], [3.098, 3.967, 20.394], [4.871, 8.002, 20.894], [8.411, 5.344, 20.346], [4.947, 1.42, 19.175], [10.152, 3.991, 20.43], [10.085, 9.255, 20.381], [6.595, 9.345, 20.472], [6.618, 5.125, 24.13], [10.131, 7.626, 19.065], [4.869, 9.077, 24.494], [4.871, 2.757, 20.866], [4.869, 7.709, 23.024], [8.365, 1.376, 17.145], [3.113, 3.874, 22.544], [6.617, 6.592, 22.735], [10.121, 3.874, 22.547], [10.117, 5.123, 24.133], [3.115, 1.345, 22.739], [8.297, 1.42, 19.289], [4.865, 3.827, 24.494], [1.37, 9.073, 24.496], [6.607, 7.723, 19.224], [10.116, 6.593, 22.74], [4.809, 0.032, 20.684], [1.37, 3.826, 24.506], [1.367, 1.016, 24.556], [8.367, 1.02, 24.555], [4.842, 8.261, 17.383], [8.364, 6.271, 24.553], [6.624, 3.872, 22.547], [4.868, 1.018, 24.548], [2.852, 5.216, 18.595], [4.868, 2.458, 23.023], [6.625, 9.122, 22.541], [1.224, 1.372, 19.017], [1.367, 7.708, 23.021], [1.366, 6.27, 24.554], [8.368, 7.71, 23.022], [1.348, 6.575, 19.309], [1.581, 1.176, 17.0], [8.395, 0.007, 20.736], [10.066, 2.52, 19.024], [1.324, 7.973, 20.92], [10.118, 10.37, 24.127], [3.174, 9.237, 20.468], [1.422, 10.422, 20.38], [10.462, 5.03, 18.686], [3.119, 6.594, 22.739], [6.62, 10.373, 24.126], [10.12, 9.122, 22.54], [6.611, 0.174, 18.902], [6.605, 4.172, 20.351], [8.4, 7.99, 20.834], [1.367, 2.461, 23.03], [8.37, 2.462, 23.028], [3.117, 10.37, 24.126], [8.373, 3.828, 24.505], [9.968, 0.008, 18.68], [6.61, 2.696, 19.026], [3.116, 5.122, 24.131], [6.621, 1.344, 22.736], [3.402, 10.097, 15.829], [4.869, 6.27, 24.556], [8.371, 9.076, 24.497], [4.876, 6.702, 18.861], [3.117, 9.122, 22.539], [3.07, 7.66, 19.182], [3.159, 1.671, 16.057], [4.557, 0.18, 13.148], [1.467, 9.204, 15.364], [2.176, 8.406, 16.965], [10.25, 9.166, 15.948], [8.752, 2.852, 15.742], [10.009, 4.017, 16.442], [4.695, 5.644, 16.969], [3.163, 6.166, 14.886], [3.468, 10.248, 18.533], [8.282, 6.792, 18.995], [7.385, 9.665, 15.45], [1.398, 5.223, 20.761], [6.702, 5.476, 18.496], [0.941, 5.948, 16.847], [2.744, 5.325, 16.567], [7.265, 3.609, 16.417], [8.879, 5.99, 17.24], [10.144, 5.238, 17.28], [8.713, 9.989, 16.747], [2.549, 3.594, 16.219], [1.323, 0.294, 14.272], [6.782, 8.495, 15.008], [3.06, 2.413, 19.064], [6.034, 8.574, 13.872], [3.825, 2.207, 11.594]]}, "structure_after_r2SCAN": {"cell_angstrom": [10.5, 10.5, 30.0], "elements": "O Si Si Si O O O Si O O O O O O O Si O O Si Si O O Si O O Si O O Si O Si O Si O Si O O O Si O O O O O Si Si O O O Si O O O O Si O O Si O O O O O Si O Si O Si Si Si O O O O O Hf O Hf O O Hf Hf Hf Hf Hf O O O Hf O O O O Hf O Hf O O O O O O O O O O O O O Hf O Hf Hf O Hf Hf O O O O Hf Hf O O O Hf O O Hf O Hf Hf Hf O O O Hf O O O O Hf O O Nb O Nb O O Nb O O O O Nb O O O O Nb O O B Nb O O B O O O", "tags": "11101010011010101100010010001110100001111110111101101010100001010011101011112111111121212122222122121222122212212221111121112221112222112212212111111111111111111111111111", "positions_angstrom": [[1.264, 7.907, 13.98], [9.288, 9.245, 11.592], [2.565, 7.006, 13.51], [6.634, 8.382, 7.701], [3.355, 2.208, 14.213], [3.826, 2.789, 9.016], [9.293, 1.204, 14.912], [9.465, 2.589, 8.469], [0.504, 2.255, 8.005], [8.044, 8.776, 17.802], [1.918, 6.752, 9.992], [0.215, 10.23, 7.963], [7.919, 8.427, 11.485], [9.564, 5.928, 6.282], [9.146, 0.104, 10.74], [0.152, 10.073, 6.327], [9.628, 9.743, 13.107], [6.874, 4.539, 11.809], [8.408, 1.641, 6.032], [4.251, 2.934, 7.476], [5.741, 6.997, 7.703], [5.779, 2.532, 13.174], [5.97, 5.375, 7.624], [7.142, 5.053, 6.56], [6.136, 6.809, 10.6], [5.689, 0.572, 6.294], [8.088, 7.968, 7.158], [10.138, 7.206, 8.592], [10.151, 1.359, 10.899], [2.186, 5.839, 12.48], [6.037, 5.202, 10.591], [8.391, 1.663, 7.667], [3.561, 3.408, 10.478], [6.766, 9.087, 9.143], [2.854, 0.858, 6.34], [1.548, 0.157, 5.668], [4.211, 0.313, 5.624], [1.082, 0.953, 10.196], [0.303, 7.106, 10.029], [5.963, 4.958, 14.339], [4.504, 4.692, 10.786], [6.801, 7.382, 15.625], [2.05, 4.01, 10.568], [4.683, 4.481, 7.177], [10.191, 0.669, 13.694], [4.802, 9.169, 12.823], [5.375, 9.176, 11.321], [9.416, 2.524, 10.077], [3.076, 2.492, 6.415], [6.646, 3.915, 13.314], [-0.021, 5.725, 10.889], [6.43, 4.784, 9.06], [-0.004, 8.383, 10.962], [9.149, 4.119, 8.072], [6.558, 8.367, 10.609], [2.651, 0.53, 7.95], [3.562, 8.123, 12.918], [9.586, 7.378, 7.059], [9.504, 0.503, 5.634], [8.792, 3.213, 5.633], [6.974, 1.133, 5.444], [10.359, 1.708, 12.459], [6.045, 9.573, 6.788], [4.344, 1.803, 12.999], [5.433, 1.809, 7.331], [8.686, 4.574, 6.579], [4.368, 1.836, 17.009], [3.39, 9.31, 17.232], [1.605, 5.484, 11.018], [1.196, 0.878, 8.584], [8.094, 3.483, 13.962], [10.424, 8.464, 6.161], [8.076, 2.968, 20.854], [4.558, 5.367, 20.302], [1.042, 2.847, 20.811], [6.33, 5.586, 16.225], [9.841, 1.524, 22.708], [2.831, 4.112, 20.359], [4.606, 8.162, 20.859], [8.16, 5.487, 20.295], [4.664, 1.558, 19.144], [9.877, 4.13, 20.393], [9.824, 9.396, 20.347], [6.321, 9.49, 20.44], [6.341, 5.303, 24.097], [9.881, 7.742, 19.062], [4.592, 9.255, 24.461], [4.598, 2.911, 20.832], [4.593, 7.887, 22.991], [8.113, 1.458, 17.103], [2.837, 4.053, 22.511], [6.341, 6.771, 22.702], [9.844, 4.052, 22.514], [9.841, 5.302, 24.1], [2.839, 1.523, 22.706], [8.004, 1.559, 19.252], [4.588, 4.006, 24.462], [1.094, 9.252, 24.463], [6.356, 7.843, 19.219], [9.84, 6.771, 22.706], [4.519, 0.185, 20.651], [1.093, 4.005, 24.474], [1.09, 1.194, 24.523], [8.091, 1.198, 24.522], [4.665, 8.407, 17.377], [8.087, 6.45, 24.52], [6.348, 4.05, 22.514], [4.592, 1.196, 24.515], [2.578, 5.326, 18.56], [4.592, 2.637, 22.99], [6.348, 9.3, 22.508], [0.943, 1.529, 18.988], [1.09, 7.886, 22.988], [1.09, 6.448, 24.521], [8.092, 7.889, 22.989], [1.099, 6.7, 19.301], [1.32, 1.34, 16.98], [8.135, 0.155, 20.69], [9.77, 2.65, 18.99], [1.062, 8.13, 20.886], [9.841, 10.549, 24.094], [2.9, 9.378, 20.431], [1.153, 10.572, 20.334], [10.261, 5.135, 18.654], [2.843, 6.772, 22.706], [6.343, 10.552, 24.093], [9.843, 9.301, 22.507], [6.327, 0.308, 18.878], [6.337, 4.312, 20.314], [8.135, 8.143, 20.803], [1.09, 2.639, 22.997], [8.093, 2.641, 22.995], [2.84, 10.548, 24.093], [8.096, 4.006, 24.472], [9.712, 0.128, 18.629], [6.325, 2.836, 18.988], [2.84, 5.301, 24.098], [6.345, 1.523, 22.703], [3.165, 10.186, 15.81], [4.593, 6.448, 24.524], [8.094, 9.255, 24.464], [4.633, 6.838, 18.825], [2.84, 9.3, 22.506], [2.818, 7.782, 19.156], [2.89, 1.774, 16.009], [4.405, 0.196, 13.101], [1.298, 9.21, 15.303], [2.033, 8.407, 16.88], [10.104, 9.244, 15.96], [8.555, 2.934, 15.747], [9.794, 4.121, 16.423], [4.444, 5.768, 16.956], [2.997, 6.278, 14.874], [3.193, 10.343, 18.492], [8.028, 6.933, 18.949], [7.272, 9.705, 15.395], [1.133, 5.373, 20.758], [6.443, 5.604, 18.461], [0.685, 6.068, 16.78], [2.49, 5.448, 16.536], [7.067, 3.707, 16.411], [8.645, 6.084, 17.242], [9.92, 5.347, 17.252], [8.548, 10.086, 16.725], [2.349, 3.716, 16.143], [1.179, 0.367, 14.316], [6.635, 8.545, 14.982], [2.788, 2.548, 19.042], [5.89, 8.617, 13.847], [3.736, 2.244, 11.568]]}, "run_times": ["melt and quench of 2 cells with the learned potential PET-MAD, 64 runs (170 atoms): 2,084 to 5,626 s each on 4 vCPUs (AMD EPYC, Intel Xeon).", "r²SCAN relaxation, 126 runs (170 atoms): 123 to 1,141 s each on 16 vCPUs (AMD EPYC, Intel Xeon).", "HSE06 single point, 4 runs (170 atoms): 560 to 1,243 s each on 16 vCPUs (Intel Xeon)."]}